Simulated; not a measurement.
{"formula": "Cu2CrSe4", "space_group": "P-42m", "property": "Pockels effect", "method": {"name": "r²SCAN perturbation theory for χ⁽²⁾, the Raman tensors and the Born charges, and r²SCAN+rVV10 finite displacements for the vibrations at Γ, in a clamped cell at 0 K and at low optical frequency", "program": "The DFT code, with our own scripts for combining those by Veithen, Gonze and Ghosez's formula", "known_error": "The error of these figures isn't known, since our tests against measurement counted no such run."}, "notes": ["Copper's filled 3d levels lie too high in r²SCAN, which often makes the gap far too narrow, so the electrons' response may be several times too large.", "A direction in square brackets is a lattice vector's.", "The remaining notes are on the crystal's structure and ground state.", "r²SCAN+rVV10 puts Cu's and Ag's filled d levels too high, so such a compound's gap is typically 0.6 to 1.1 eV too narrow, and can close."], "caution": "Some of these results are doubtful; see the notes after them.", "values": {"largest_r_pm_per_V": null, "largest_n3r_pm_per_V": null, "largest_n3r_over_the_permittivity_along_the_field_pm_per_V": null}, "structure": {"cell": {"a": 5.37, "c": 5.41}, "sites": [["Cu", "2e", 0.5, 0, 0], ["Cr", "1a", 0, 0, 0], ["Se", "4n", 0.2342, 0.2342, 0.258]], "relaxed_in": "r²SCAN+rVV10", "starting_structure": "a calculated one, made by putting other elements into a structure from the Materials Project or the Crystallography Open Database and relaxing it with the learned potential PET-OMat"}, "ground_state": {"method": "r²SCAN+rVV10", "program": "dft", "energy_above_hull_meV_per_atom": 152, "magnetic_order": "none"}, "notes_on_the_results": {"notes": ["This run failed a check, so its figures are only in these notes, as calculated, and aren't given as values. In r²SCAN+rVV10 the gap is only 0.19 eV, under our limit of 0.3 eV, below which a response of third order may be far off. In r²SCAN+rVV10 the least direct gap is only 0.30 eV, under our limit of 0.7 eV, below which a response of third order depends strongly on the gap, and may not be converged.", "The electrons' response keeps r²SCAN's own gap, which is about 0.4 eV on its k-mesh, though a mesh can miss the band edges. The cell is clamped, as above its acoustic resonances, so the part that a piezoelectric strain adds is left out.", "r in pm/V, with its electrons' and its ions' parts in brackets, and x, y and z along a, b and c: r₄₁ = −0.44 (−0.47, +0.03), r₆₃ = +0.02 (−0.37, +0.39), and symmetry gives the rest.", "The largest coefficient for any polarisation of the light and direction of the field is 0.44 pm/V, for light polarised along [101] and a field along b. The clamped permittivity along that field is 11.0.", "Of that coefficient, taken as positive, the electrons give +0.47 pm/V and the ions −0.03. The ions' largest parts come from the vibrations at 156 cm⁻¹ (−0.40 pm/V, with its kinetic energy 60% on Se and 38% on Cu), 74 cm⁻¹ (+0.37 pm/V, with 70% on Se and 30% on Cu) and 225 cm⁻¹ (−0.11 pm/V, with 53% on Cu and 45% on Se).", "The electrons' refractive index n at low frequency is 3.192 for light polarised across c and 2.817 along it. A field E changes the refractive index n by −n³rE/2.", "The product n³r reaches 11.9 pm/V, for light polarised at θ = 50° from z and φ = 45° from x, and a field at θ = 88° from z and φ = −135° from x. There n is 3.022 and r is 0.43 pm/V, of which the electrons give +0.45 pm/V and the ions −0.02. The ions' largest parts come from the vibrations at 156 cm⁻¹ (−0.39 pm/V, with its kinetic energy 60% on Se and 38% on Cu) and 74 cm⁻¹ (+0.37 pm/V, with 70% on Se and 30% on Cu).", "The ratio of n³r to the clamped permittivity along the field reaches 1.09 pm/V, for about the same light and field as n³r. That permittivity is 11.0.", "The remaining notes are on the crystal's structure and ground state.", "Another structure of this formula, one built by analogy with a form of Cu₂WSe₄, in space group I-42m, lies 8 meV per atom below the crystal."]}, "run_times": {"this_property": ["r²SCAN DFPT Raman tensors and χ⁽²⁾ with their ground state (7 atoms, 5×5×5 k-mesh, 10×10×10 k-mesh for the density and further k-points of its own for the field's response): 4.2 min on 16 vCPUs (Intel Xeon).", "r²SCAN+rVV10 finite-difference Γ-point phonons with their ground state (7 atoms, 250 k-points): 2.1 min on 16 vCPUs (Intel Xeon).", "r²SCAN DFPT permittivity and Born charges with their ground state (7 atoms, 250 k-points, 686-point k-mesh for the density and further k-points of its own for the field's response): 1.8 min on 4 vCPUs (Intel Xeon 6975P-C).", "Together these used 1.8 vCPU-hours."]}}